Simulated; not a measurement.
{"formula": "MgNiCrO(PO4)2", "space_group": "Pnma", "property": "refractive index and optical absorption", "method": {"name": "r²SCAN+U by independent particles, moved to HSE06's gap, without excitons, local fields, phonons or spin–orbit coupling", "program": "dft", "known_error": "We have no test on magnets, and in our tests on 54 other crystals with direct gaps over 1.2 eV, it missed the refractive index measured below the gap by 3% on average."}, "notes": ["The onsets share the error of HSE06's gap. In our tests on 44 magnetic insulators of 3d metals, HSE06 missed the measured gap, mostly an edge of absorption, by 0.7 eV on average, and was usually too wide.", "The remaining notes are on the crystal's structure and ground state.", "In our tests on oxides, the gap in r²SCAN with a U missed measured ones by 0.5 eV on average, and was about as often too wide as too narrow.", "r²SCAN+U can choose the wrong magnetic order, or give one to a crystal that really has none."], "caution": "Some of these results are doubtful; see the notes after them.", "structure": {"cell": {"a": 13.877, "b": 6.205, "c": 7.295}, "sites": [["Mg", "4c", 0.2249, 0.25, 0.0771], ["Ni", "4a", 0, 0, 0], ["Cr", "4c", 0.1172, 0.25, 0.6466], ["P", "4c", 0.3045, 0.25, 0.6159], ["P", "4c", 0.4321, 0.25, 0.1473], ["O", "4c", 0.0132, 0.25, 0.4907], ["O", "4c", 0.0542, 0.25, 0.8492], ["O", "4c", 0.2272, 0.25, 0.4636], ["O", "4c", 0.2399, 0.25, 0.7932], ["O", "4c", 0.4762, 0.25, 0.3373], ["O", "8d", 0.1383, 0.5612, 0.6232], ["O", "8d", 0.1385, 0.5376, 0.1106]], "relaxed_in": "r²SCAN+U (U = 2.4 eV on Ni and 1 eV on Cr)", "starting_structure": "a calculated one from the Materials Project"}, "values": {"refractive_index_at_long_wavelengths": 1.84, "electronic_permittivity": 3.4, "refractive_index_at_589_nm": 1.92, "refractive_index_at_589_nm_by_polarisation": {"along a": 1.89, "along b": 1.8, "along c": 2.06}, "birefringence_at_long_wavelengths": 0.165, "birefringence_at_589_nm": 0.263, "abbe_number": null, "onset_of_direct_absorption_at_1_per_μm_eV": 2.71, "onset_above_band_gap_eV": 0.26, "onset_of_direct_absorption_at_10_per_μm_eV": 3.05, "direct_absorption_at_589_nm_per_μm": 0, "efficiency_of_an_ideal_solar_cell_0.5_μm_thick_by_direct_absorption_percent": 8.0}, "ground_state": {"method": "r²SCAN+U", "program": "dft", "energy_above_hull_meV_per_atom": 52, "magnetic_order": "ferrimagnetic"}, "notes_on_the_results": {"notes": ["Every transition is moved up by 1.51 eV, which makes the least direct gap 2.46 eV, as in HSE06. That is also its band gap.", "The transition across r²SCAN+U's least direct gap, at Γ, is forbidden or nearly so: its Kane energy 2|p|²/m is under 0.01 eV. No transition at that point up to 3.0 eV higher has a mean Kane energy of 1 eV.", "Some polarisation reaches 1 per μm at 2.69 eV, and each has done so by 2.92 eV. But they don't all reach it at once until 3.19 eV. By axis, it is first reached at 2.91 eV along a, 2.69 eV along b and 2.75 eV along c.", "Up to 9 eV, the mean ε₂, smoothed by 0.1 eV, has peaks of 1.7 at 3.3 eV, 2.2 at 6.1 eV, 2.1 at 6.8 eV and 2.4 at 7.4 eV.", "The mean index rises by 0.0950 from 656 to 486 nm, for an Abbe number of 9.7, which doesn't count, since the crystal absorbs at or near those wavelengths.", "Sunlight (AM1.5G) offers 6.8 mA/cm² above the band gap of 2.46 eV, of which a film 500 nm thick on a mirror, with no reflection at its front, absorbs 4.1. With only the radiative loss of a perfect absorber with that gap, a film's efficiency would be 8.0%. That is as uncertain as the absorption near the edge.", "The shift exceeds the gap that it corrects, so the strength of the absorption near the edge is uncertain. Where that absorption is strong, the index is uncertain too, even at long wavelengths. In a magnet one shift for all transitions is crude, and those within an ion's own shell, which colour many such crystals, are missing."]}, "run_times": {"this_property": ["HSE06 single point with band energies (56 atoms, 18 k-points, bands at 6 k-points, spin-polarised): 2.8 min on 32 vCPUs (Intel Xeon).", "r²SCAN+U single point with independent-particle optics (56 atoms, 64 k-points, 397 bands, k·p interpolation between the k-points, spin-polarised): 8.1 min on 16 vCPUs (Intel Xeon).", "r²SCAN+U single point with independent-particle optics (56 atoms, 64 k-points, 1 k-point for the optics, 109 empty bands, spin-polarised): 4.8 min on 16 vCPUs (Intel Xeon).", "Together these used 4.9 vCPU-hours."]}}